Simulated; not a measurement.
{"formula": "KMgCo2Cl8", "space_group": "P-1", "property": "electric field gradients and quadrupole couplings", "method": {"name": "r²SCAN+U+rVV10 (U = 2.3 eV on Co)", "program": "dft", "known_error": "In our tests on 74 crystals, none a known magnet or with a U, 83 quadrupole couplings lay typically 10% from the measured ones, but small ones can be far off, and in four salts with nearly degenerate d orbitals Fe's Mössbauer splittings were mostly 1.6 to 3 times too large."}, "notes": ["The gradients are for atoms at rest. Vzz is the tensor's principal value of largest size. A coupling is the size of eQVzz/h, for the isotope's tabulated quadrupole moment Q (Stone, IAEA, INDC(NDS)-0833, 2021). A site's number counts its element's sites in the structure's order.", "The gradients are those of the magnetic state, whose order, uneven filling of the orbitals or slight distortion can give a site a gradient or an asymmetry that the structure's symmetry forbids. Where it makes a site's atoms differ, the largest is given. An NQR line leaves out the hyperfine field of that order, which would split it.", "The remaining notes are on the crystal's structure and ground state.", "In our tests on five chlorides and bromides, the gap in r²SCAN with a U was up to 1.5 eV too narrow.", "r²SCAN+U+rVV10 can choose the wrong magnetic order, or give one to a crystal that really has none."], "caution": "Some of these results are doubtful; see the notes after them.", "structure": {"cell": {"a": 6.132, "b": 6.229, "c": 9.269, "alpha": 72.05, "beta": 73.11, "gamma": 60.58}, "sites": [["K", "1a", 0, 0, 0], ["Mg", "1h", 0.5, 0.5, 0.5], ["Co", "2i", 0.247, 0.2388, 0.2608], ["Cl", "2i", 0.1284, 0.7749, 0.6703], ["Cl", "2i", 0.2161, 0.5737, 0.3256], ["Cl", "2i", 0.3436, 0.2962, 0.0073], ["Cl", "2i", 0.4332, 0.1291, 0.6586]], "relaxed_in": "r²SCAN+U+rVV10 (U = 2.3 eV on Co)", "starting_structure": "a calculated one from the Alexandria database"}, "values": {"sites": {"K": {"Vzz_1e21_V_per_m2": -0.42, "asymmetry": 0.89, "isotope": "39K", "quadrupole_coupling_size_MHz": 0.616, "highest_NQR_line_MHz": 0.346}, "Mg": {"Vzz_1e21_V_per_m2": 0.31, "asymmetry": 0.68, "isotope": "25Mg", "quadrupole_coupling_size_MHz": 1.49, "highest_NQR_line_MHz": 0.415}, "Co": {"Vzz_1e21_V_per_m2": -5.64, "asymmetry": 0.06, "isotope": "59Co", "quadrupole_coupling_size_MHz": 57.3, "highest_NQR_line_MHz": 12.3}, "Cl1": {"Vzz_1e21_V_per_m2": 9.2, "asymmetry": 0.67, "Vzz_axis": "at 15° to its shortest bond (to Co)", "isotope": "35Cl", "quadrupole_coupling_size_MHz": 18.2, "highest_NQR_line_MHz": 9.74}, "Cl2": {"Vzz_1e21_V_per_m2": 9.31, "asymmetry": 0.58, "Vzz_axis": "at 15° to its shortest bond (to Co)", "isotope": "35Cl", "quadrupole_coupling_size_MHz": 18.4, "highest_NQR_line_MHz": 9.69}, "Cl3": {"Vzz_1e21_V_per_m2": -7.89, "asymmetry": 0.39, "Vzz_axis": "along a", "isotope": "35Cl", "quadrupole_coupling_size_MHz": 15.6, "highest_NQR_line_MHz": 7.99}, "Cl4": {"Vzz_1e21_V_per_m2": 9.77, "asymmetry": 0.7, "Vzz_axis": "at 15° to its shortest bond (to Co)", "isotope": "35Cl", "quadrupole_coupling_size_MHz": 19.3, "highest_NQR_line_MHz": 10.4}}}, "ground_state": {"method": "r²SCAN+U+rVV10", "program": "dft", "energy_above_hull_meV_per_atom": 101, "magnetic_order": "antiferromagnetic", "kind_of_order_is_decided_in_this_method": false}, "notes_on_the_results": {"notes": ["By Löwdin's projections, Cl1's p orbital along the axis of Vzz holds 1.79 electrons, and the two across it 1.92 each on average; Cl2's p orbital along the axis of Vzz holds 1.79 electrons, and the two across it 1.93 each on average; Cl4's p orbital along the axis of Vzz holds 1.79 electrons, and the two across it 1.92 each on average. These counts move charge from anions to cations, so they compare only between sites with like neighbours, and to about 0.03 electron. In our tests an imbalance of under 0.2 electron followed the gradient poorly.", "Where the asymmetry is near 1, Vzz's sign and axis say little.", "The remaining notes are on the crystal's structure and ground state.", "The crystal's relaxation began in space group R-3 with 12 atoms in the primitive cell, and didn't keep that symmetry.", "The magnetic order is undecided, since the lowest states are too close to rank with confidence.", "The electrons with a U may settle in several states, and this is the lowest that a search found in this cell."]}, "run_times": {"this_property": ["r²SCAN+U+rVV10 single point with electric field gradients (24 atoms, 200 k-points, spin-polarised): 3.0 min on 16 vCPUs (Intel Xeon).", "r²SCAN+U+rVV10 single point (24 atoms, 200 k-points, spin-polarised): 3.6 min on 16 vCPUs (Intel Xeon).", "Together these used 1.8 vCPU-hours."]}}